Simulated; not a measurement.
{"property": "capture of carriers at a defect's level", "host": "4H-SiC", "formula": "SiC", "space_group": "P6_3mc", "defect": "Pd on a site of Si", "symbol": "Pd_Si", "level": "(+2/+1)", "lies_on": "the hexagonal site of Si", "series": ["Capture at the levels of Pd_Si in 4H-SiC", "Capture at the (+2/+1) level of Pd_Si in 4H-SiC, alone and with a neighbouring defect", "Capture at the (+2/+1) level of defects on a site of Si in 4H-SiC", "Capture at the (+2/+1) level of Pd on a group-IV site, in several hosts"], "method": "Every value is calculated by DFT, and not measured, in our plane-wave PAW DFT code. Each is under its method's name: the screened hybrid HSE06; DD-r²SCAN, which is r²SCAN with a share of 1/ε∞ = 0.151 of unscreened exact exchange; the middle-range hybrid HISS; or plain r²SCAN, whose gap is too narrow. The cell has 160 sites, on r²SCAN's lattice, with a shifted 2×2×2 k-mesh and smooth cutoffs centred on 390 eV (HSE06, DD-r²SCAN, HISS and r²SCAN). Each charge's start came from a search of many sites, shapes and spins in r²SCAN and HSE06. HSE06 relaxed those starts. To find two states that a downhill path joins, one charge's structure is then given the other charge and relaxed. Each method relaxed both states at those spins, and followed each along the line through the minima, with closed shells kept unpolarised. Lower electronic states were searched for at both minima's structures, and not at the other points. The points take a looser SCF tolerance than the default, which moved a test's energy by under 0.2 meV. Where the carrier leaves its orbital on the defect, the difference of the two curves is extended as a straight line. Levels have Kumagai and Oba's correction (Phys. Rev. B 89, 195205), and count from that method's own band edges. The ions beyond the cell are added, as a second vibration that a point charge displaces, to the relaxation energies, Huang–Rhys factors, light, barriers and cross-sections. Cross-sections follow Alkauskas, Yan and Van de Walle (Phys. Rev. B 90, 075202), on each method's anharmonic curves. All take HSE06's electron–phonon coupling with the bands within 26 meV of the edge, uncorrected for the cell's charge, and a point charge's Sommerfeld factor at HSE06's harmonic mean mass. That analysis is by our own code. There is no spin–orbit coupling, dispersion term, vibrational entropy or narrowing of the gap by vibrations.", "lab_check": {"result": "This kind missed most of the marks that were set before it was compared with measurements. Only its levels passed. The figures are HSE06's, mostly for Si, Ge and GaN, and no gate oxide or silicon nitride was checked.", "levels": "Passed in HSE06 and DD-r²SCAN, and missed in the other two. 55 of 57 were found, and missed by 0.13 eV on average (10% of the gap), and by up to 0.67. DD-r²SCAN's missed by 0.13, HISS's by 0.18 and r²SCAN's by 0.28. Differences within a host missed by 0.14 eV, which is 90% of their mean size, though those over 0.2 eV had the right sign in 93% of pairs. The only three in oxides (Ga₂O₃ and ZnO) were all about 0.4 eV too shallow (34 to 71% of their depth). HSE06's gaps of GaN and AlN are 8% too narrow, and the other hybrids' 5 to 16% too wide. Oxides' gaps may be further off.", "relaxation_energies": "Missed. 20 were too large by 0.17 eV on average (53% of the measured mean), as an offset and not a factor, and the other hybrids' were larger still. In GaN about 0.07 eV of that comes from how the measured ones are defined. Changes within a host were good to 28%, and those over 0.1 eV had the right sign in 96% of pairs. Ten phonon energies were 37% too low, largely as they leave out the ions beyond the cell.", "light": "Missed. All 16 energies were too low, by 0.45 eV on average (17%; DD-r²SCAN's missed by 12% and HISS's by 11%) and by up to 1.3 in ZnO, though changes over 0.2 eV within a host all had the right sign. Ten widths in GaN were within 11% on average, but their order was unreliable.", "cross_sections": "Missed badly. 30 of 44 got a value. The 16 that release under three times their relaxation energy were off by a median factor of 10, and by up to 10⁵. The other 14 were off by a median factor of about 6,000, and by up to 10¹⁰ or more, nearly all too low, as were all 7 at attractive centres.", "barriers": "Missed. The cross-sections' own had a value for only 11, which missed by 0.02 eV on average, or as much as their size. Of the 16 classical barriers on the curves, 8 were under 0.1 eV, and the rest were 0.12 to 2.3 eV. So a high barrier or a small cross-section here doesn't show that the real capture is slow."}, "known_error": "A random sample, of 69 levels of 25 defects, was repeated in HSE06 in a cell about twice as large, at one k-point. In gaps over 2 eV the levels moved by 0.3% of the gap on average, the relaxation energies by 1.5% of their mean and the barriers by 5% of theirs. In narrower gaps those were 1.3%, 7% and 27%, the last mostly in a few cases. Cross-sections typically moved under twofold, but at worst by over 10⁵ (in Ge). By the later, fuller set of those repeats, about one in nine distances between the minima, and one in seven Huang–Rhys factors, moved by 10% or more. Searching 26 crossings in all coordinates changed their barriers by about 20% of their mean, and lowered 5 by over 0.1 eV. In a small cell, VASP's HSE06 repeated 172 sums of the two relaxation energies to 0.3% of their mean in the wider gaps, and to 0.5% in the narrower. In one more it ended in another electronic state, and was 55% higher. A barrier that rests on an extended curve is rough. Searching 47 defects again, with three times the random moves, found a state that was over 0.1 eV lower at 5 of their 154 stable charges (3%), all in oxides.", "definitions": "Q is the mass-weighted distance along the straight line from the higher charge's minimum (x = 0) to the lower's (x = 1). A charge's relaxation energy is its energy at the other's structure above its own minimum. Its phonon energy is from the cell's curvature along Q about that minimum, and its Huang–Rhys factor counts the phonons in its relaxation. A barrier on the curves is the least classical energy at which the two states meet, with the carrier at its band's edge. Tunnelling or a crossing off the line can make a real activation energy far lower, and a repulsive centre's field adds to it. Marcus's is (released − λ)²/4λ, for the mean relaxation energy λ, where the two are within twofold. A capture is inverted if it releases more than the final charge's relaxation energy. Light's energies are vertical ones, between the level and that band's edge. They're given where they lie in the gap and both charges keep the carrier on the defect, and don't show that it glows. A width is at half height, for a Gaussian. It takes one vibration along the line for all those in the cell, and so is narrower than they would give wherever soft and stiff ones both take part. A cross-section is for direct capture by many phonons alone, into one final structure, and is the coefficient over √(3kT/m), with the density-of-states mass. It leaves out capture through excited or hydrogen-like states, other vibrations, Auger capture and light, so a real one can be far larger. The carrier is taken to be in its band, though many oxides trap holes by themselves. A host's atom between the sites, with an empty site beside it, has sometimes just swung aside by about 1 Å, with its bonds whole. A small v is a vacancy.", "band_gap_eV": {"HSE06": 3.14, "DD-r²SCAN": 3.5, "HISS": 3.68, "r²SCAN": 2.61}, "level_above_valence_band_eV": {"HSE06": 0.35, "DD-r²SCAN": 0.46, "HISS": 0.46, "r²SCAN": 0.14}, "distance_between_the_minima_u½Å": {"HSE06": 0.82, "DD-r²SCAN": 0.78, "HISS": 0.85, "r²SCAN": 0.69}, "longest_move_of_an_atom_Å": {"HSE06": 0.1, "DD-r²SCAN": 0.1, "HISS": 0.11, "r²SCAN": 0.08}, "part_of_each_relaxation_energy_from_ions_beyond_the_cell_eV": 0.09, "states": [{"charge": 2, "net_spin_μB": 0, "structure_in_HSE06": "One Pd lies on a 4-fold site of Si, with 4 C at 2.00 to 2.02 Å.", "relaxation_energy_eV": {"HSE06": 0.27, "DD-r²SCAN": 0.27, "HISS": 0.3, "r²SCAN": 0.23}, "phonon_energy_meV": {"HSE06": 47, "DD-r²SCAN": 50, "HISS": 50, "r²SCAN": 49}, "Huang_Rhys_factor": {"HSE06": 4.5, "DD-r²SCAN": 4.3, "HISS": 5.1, "r²SCAN": 3.5}}, {"charge": 1, "net_spin_μB": 1, "structure_in_HSE06": "One Pd lies on a 4-fold site of Si, with 4 C at 2.02 to 2.08 Å.", "relaxation_energy_eV": {"HSE06": 0.29, "DD-r²SCAN": 0.29, "HISS": 0.33, "r²SCAN": 0.24}, "phonon_energy_meV": {"HSE06": 50, "DD-r²SCAN": 53, "HISS": 52, "r²SCAN": 53}, "Huang_Rhys_factor": {"HSE06": 4.7, "DD-r²SCAN": 4.5, "HISS": 5.3, "r²SCAN": 3.7}}], "electron_capture": {"reaction": "Pd_Si(+2) + e⁻ → Pd_Si(+1)", "centre": "attractive", "energy_released_eV": {"HSE06": 2.79, "DD-r²SCAN": 3.04, "HISS": 3.22, "r²SCAN": 2.47}, "barrier_rests_on_an_extended_curve_in": "HSE06, DD-r²SCAN, HISS and r²SCAN", "barrier_on_the_curves_eV": {"HSE06": "over 2.5", "DD-r²SCAN": "over 2.5", "HISS": "over 2.5", "r²SCAN": "over 2.5"}, "Marcus's_barrier_eV": {"HSE06": "over 2.5", "DD-r²SCAN": "over 2.5", "HISS": "over 2.5", "r²SCAN": "over 2.5"}, "emitted_light_eV": {"HSE06": 2.5, "DD-r²SCAN": 2.75, "HISS": 2.9, "r²SCAN": 2.22}, "its_width_at_0_K_eV": {"HSE06": 0.34, "DD-r²SCAN": 0.35, "HISS": 0.36, "r²SCAN": 0.33}, "absorbed_light_that_frees_the_carrier_eV": {"HSE06": 3.06, "DD-r²SCAN": 3.31, "HISS": 3.53}, "doubts_on_the_cross_section": "In HSE06 the capture releases over three times its relaxation energy, where one vibration gives far too little, and other routes usually take over. An attractive centre often captures much faster through its hydrogen-like states.", "direct_multiphonon_cross_section_at_300_K_cm²": {"HSE06": "under 1e-24", "DD-r²SCAN": "under 1e-24", "HISS": "under 1e-24", "r²SCAN": "under 1e-24"}, "in_HSE06": {"coupling_eV_per_u½Å": 0.036, "coupling_taken_at": "Pd_Si(+1)", "Sommerfeld_factor_at_300_K": 19.0}}, "hole_capture": {"reaction": "Pd_Si(+1) + h⁺ → Pd_Si(+2)", "centre": "repulsive", "energy_released_eV": {"HSE06": 0.35, "DD-r²SCAN": 0.46, "HISS": 0.46, "r²SCAN": 0.14}, "barrier_on_the_curves_eV": {"HSE06": 0.01, "DD-r²SCAN": 0.04, "HISS": 0.02, "r²SCAN": 0.01}, "Marcus's_barrier_eV": {"HSE06": 0.0, "DD-r²SCAN": 0.03, "HISS": 0.02, "r²SCAN": 0.01}, "emitted_light_eV": {"HSE06": 0.08, "DD-r²SCAN": 0.2, "HISS": 0.15}, "absorbed_light_that_frees_the_carrier_eV": {"HSE06": 0.64, "DD-r²SCAN": 0.75, "HISS": 0.78, "r²SCAN": 0.38}, "doubts_on_the_cross_section": "The coupling along the line is very weak, as it is where symmetry forbids it, so other vibrations, or a band just past the edge, may carry the capture.", "direct_multiphonon_cross_section_at_300_K_cm²": {"HSE06": 1.8e-20, "DD-r²SCAN": 9.7e-21, "HISS": 1.5e-20, "r²SCAN": 1.1e-20}, "its_range_among_the_hybrids_in_decades": 0.3, "in_HSE06": {"coupling_eV_per_u½Å": 0.0014, "coupling_taken_at": "Pd_Si(+2)", "Sommerfeld_factor_at_300_K": 0.0028, "coefficient_at_300_K_cm³_per_s": 1.7e-13, "cross_section_cm²": {"150 K": 3.1e-21, "450 K": 4e-20}, "its_activation_energy_near_300_K_eV": 0.06}}, "agreement_between_methods": {"the_level_lies": {"in the gap's lower half": "HSE06, DD-r²SCAN, HISS and r²SCAN"}, "the_lower_barrier_on_the_curves_is": {"the hole's": "HSE06, DD-r²SCAN, HISS and r²SCAN"}, "the_electron's_capture_is": {"inverted": "HSE06, DD-r²SCAN, HISS and r²SCAN"}, "the_hole's_capture_is": {"inverted": "HSE06, DD-r²SCAN and HISS", "not inverted": "r²SCAN"}, "range_of_λ_among_the_hybrids_as_percent_of_its_mean": 13}, "atoms_in_HSE06": {"orbital_that_takes_the_carrier": "By Löwdin's projections at x = 0.5 and one k-point, which can make like atoms differ, it has 36% on C4 (mostly p), 22% on Pd1 (mostly d), 6% on C1 (mostly p) and 6% on C3 (mostly p), and 5% on the half of the atoms that is furthest from the defect.", "bonds_and_near_distances_that_change_most_Å_from_+2_to_+1": ["C4–Pd1 2.021 → 2.081", "C4–Si5 1.907 → 1.860", "Si4–C4 1.907 → 1.861", "Si3–C4 1.906 → 1.862", "Si1–C1 1.913 → 1.875", "Si2–C3 1.913 → 1.876"], "columns": "atom | place at x = 0, in Å from the defect's middle | move to x = 1, in Å | moments at x = 0 and 1, in μB | Bader charges likewise", "nearest_atoms": ["Pd1 | 0.00 0.00 0.00 | 0.00 0.00 0.04 | 0.00 0.27 | 0.45 0.42", "C1 | -1.64 0.95 -0.65 | 0.01 -0.01 -0.04 | 0.00 0.04 | -2.03 -2.11", "C2 | 1.64 0.95 -0.65 | -0.01 -0.01 -0.03 | 0.00 0.04 | -2.03 -2.10", "C3 | 0.00 -1.90 -0.65 | 0.00 0.01 -0.03 | 0.00 0.04 | -2.03 -2.11", "C4 | 0.00 0.00 2.02 | 0.00 0.00 0.10 | 0.00 0.27 | -2.04 -2.31", "Si1 | -1.54 0.89 -2.56 | 0.00 0.00 0.00 | 0.00 0.02 | 2.86 2.88", "Si2 | 0.00 -1.78 -2.56 | 0.00 0.00 0.00 | 0.00 0.02 | 2.86 2.88", "Si3 | -1.58 0.91 2.56 | 0.02 -0.01 0.02 | 0.00 0.03 | 2.86 2.87", "Si4 | 0.00 -1.83 2.56 | 0.00 0.03 0.02 | 0.00 0.03 | 2.86 2.87", "Si5 | 1.59 0.92 2.56 | -0.02 -0.01 0.02 | 0.00 0.03 | 2.86 2.87"]}, "curves_in_HSE06": {"columns": "x | Q in u½Å | the cell's energy in eV above its own minimum, of Pd_Si(+2) | of Pd_Si(+1). Brackets mark a point that the curve leaves out, as one charge's electrons are changing their state there or before it, and a dash one that wasn't obtained.", "points": ["-3.79 | -3.11 | 2.599 | –", "-2.78 | -2.28 | 1.399 | –", "-1.82 | -1.49 | 0.600 | –", "-0.88 | -0.72 | 0.140 | (0.491)", "0.00 | 0.00 | 0.000 | 0.200", "0.25 | 0.21 | 0.011 | 0.113", "0.50 | 0.41 | 0.045 | 0.050", "0.75 | 0.62 | 0.101 | 0.012", "1.00 | 0.82 | 0.180 | 0.000", "1.83 | 1.50 | 0.602 | 0.142", "2.71 | 2.23 | 1.308 | 0.603", "3.60 | 2.96 | 2.288 | 1.402", "4.54 | 3.73 | (3.593) | 2.601"]}, "host_crystal": {"primitive_cell_Å": ["3.0779 0.0000 0.0000", "-1.5390 2.6655 0.0000", "0.0000 0.0000 10.0772"], "supercell_matrix": [[0, 4, 0], [2, -1, -1], [-5, -2, 0]], "nearest_image_Å": 12.3, "means_over_directions_in_r²SCAN": {"optical_permittivity": 6.64, "static_permittivity": 10.0, "mean_longitudinal_optical_phonon_meV": 121}, "masses_of_one_band_and_valley_in_HSE06": {"electron": {"density_of_states": 0.35, "harmonic_mean": 0.34}, "hole": {"density_of_states": 1.6, "harmonic_mean": 0.68}}}, "run_times": ["HSE06 relaxation and search for lower electronic states in our DFT code, 3 runs (160 atoms): 19 to 25 s each on one H200.", "HSE06 in our DFT code: both charges' relaxations, the points of both curves, and the searches for lower electronic states (160 atoms): 219 s on one H200.", "HSE06 relaxation of the perfect supercell, and band edges in the primitive cell, in our DFT code (160 atoms): 12 s on one H200.", "HSE06 electron–phonon couplings with the band edges in our DFT code (160 atoms): 96 s on one H200.", "DD-r²SCAN in our DFT code: both charges' relaxations, the points of both curves, and the searches for lower electronic states (160 atoms): 229 s on one H200.", "DD-r²SCAN relaxation of the perfect supercell, and band edges in the primitive cell, in our DFT code (160 atoms): 15 s on one H100.", "HISS in our DFT code: both charges' relaxations, the points of both curves, and the searches for lower electronic states (160 atoms): 225 s on one H200.", "HISS relaxation of the perfect supercell, and band edges in the primitive cell, in our DFT code (160 atoms): 33 s on one H200.", "r²SCAN in our DFT code: both charges' relaxations, the points of both curves, and the searches for lower electronic states (160 atoms): 809 s on 32 vCPUs (Intel Xeon).", "r²SCAN relaxation of the perfect supercell, and band edges in the primitive cell, in our DFT code (160 atoms): 17 s on 32 vCPUs (AMD EPYC)."]}